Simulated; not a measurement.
{"formula": "CuNiSe3", "space_group": "C2/m", "property": "orbital make-up of the electronic states", "method": {"name": "r²SCAN, with Löwdin's projections of the states", "program": "our DFT code", "known_error": "In our tests on 61 crystals, our DFT code and VASP agreed within 0.05 eV on a centre and 1 point on a share nine times in ten, but another choice of orbitals often changes a share by 10 to 60% of itself, and typically moves a centre by 0.1 eV, or by 0.3 for an early metal's d and 0.7 for a metal's p."}, "notes": ["Our DFT code projects the states on free atoms' orbitals, made orthogonal by Löwdin's method, and our own script averages over energy, so counts and shares are approximate.", "A shell's centre is the mean energy of the middle 80% of its filled states, over all its element's atoms, and its marks are the means around their 10% and 90% points. Its count includes its share of the bonds, so a formally empty shell has one too.", "Energies are from the Fermi level, and states are counted down to −12 eV, or −17 for Se 4p. A shell may have gaps between its marks, so its centre is a mean and needn't be a level. Weight in a distant band can pull a mark far out, and the centre too.", "Densities of states are of both spins, and are converged to about 5%, except beside narrow peaks and in dips. Those at the Fermi level are averaged over about 0.1 eV, so beside a steep edge they take in its tail.", "The rest of the states lies in shells that aren't named, such as most elements' outer s, or in no orbital, as between the atoms. Most metals' empty p shells aren't projected on, so their neighbours' counts and shares take in part of that weight.", "These states are calculated without spin–orbit coupling, which would split Se 4p."], "structure": {"cell": {"a": 11.403, "b": 3.643, "c": 9.79, "beta": 113.37}, "sites": [["Cu", "4i", 0.1583, 0, 0.4432], ["Ni", "4i", 0.3464, 0, 0.1615], ["Se", "4i", -0.0029, 0, 0.2035], ["Se", "4i", 0.3013, 0, 0.9031], ["Se", "4i", 0.3564, 0, 0.4108]], "relaxed_in": "r²SCAN", "starting_structure": "a calculated one from the Alexandria database"}, "values": {"filled_shells": {"Cu 3d": {"electrons_per_atom": 9.6, "centre_eV": -3.02, "lower_mark_eV": -4.5, "upper_mark_eV": -1.6}, "Ni 3d": {"electrons_per_atom": 8.6, "centre_eV": -2.77, "lower_mark_eV": -4.5, "upper_mark_eV": -1.6}, "Se 4p": {"electrons_per_atom": 4.4, "centre_eV": -3.54, "lower_mark_eV": -6.0, "upper_mark_eV": -0.8}}, "states_at_the_fermi_level_per_eV_per_atom": 0.34, "mean_states_per_eV_per_atom_in_ranges_from_the_fermi_level": {"−1.5 to 0 eV": 0.58, "−0.3 to 0 eV": 0.44, "0 to 0.3 eV": 0.42, "0 to 1.5 eV": 0.65}, "shares_at_the_fermi_level_percent": {"Se 4p": 66, "Cu 3d": 15, "Ni 3d": 14, "the rest": 6}, "states_at_the_fermi_level_per_eV_per_atom_of_its_element": {"Cu 3d": 0.26, "Ni 3d": 0.23, "Se 4p": 0.38}}, "ground_state": {"method": "r²SCAN", "program": "our DFT code", "energy_above_hull_meV_per_atom": 55, "magnetic_order": "none"}, "notes_on_the_results": {"notes": ["Within 1.5 eV of the Fermi level the density of states, per eV and atom and averaged over about 0.1 eV, is highest (0.96) at the lower end of that range. Within 1.5 eV of the Fermi level it is lowest (0.34) at the upper end of that range."]}, "run_times": {"this_property": ["Our DFT code, r²SCAN single point with density of states (10 atoms, 11×11×11 k-mesh, 20×20×20 k-mesh for the density of states): 2.8 min on 16 vCPUs (AMD EPYC)."]}}